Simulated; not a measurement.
{"film": "amorphous InGaZnO₄ of low density (4.75 g/cm³)", "defect": "an oxygen vacancy", "method": "Plane-wave PAW DFT in VASP 6.6.1, with the potentials In_d, Ga_d_GW, Zn, O and H, at 450 eV, in a periodic amorphous cell of about 72 metal atoms, made self-consistent at the one k-point (¼, ¼, ¼). Each run begins with a rough one in PBEsol, which in a charged cell gives a BRMIX warning, as it starts from neutral atoms. Every run is a single point at a structure that r²SCAN relaxed in our DFT code, in a cell that a learned potential had quenched. A defect's structure is a minimum from a search about one site. It needn't be the lowest there, nor its charge the stable one. The cell has one defect for about 100 O, and a uniform background cancels any charge. Its O are matched to the perfect film's by the least movement, which also names any vacant site, and a distance from the defect is from the nearest of that site and its H. r²SCAN and LAK are meta-GGAs, and HSE06 is a screened hybrid. A quadrupole coupling, as NMR sees it, is C_Q = eQV_zz/h, where V_zz is the largest principal value in size of the electric field gradient at the nucleus, with the atoms at rest and no spin. η is that tensor's asymmetry, from 0 to 1, and near 1 the sign of C_Q means little. Q is 2.85783 for ²H, −25.58 for ¹⁷O, 772 for ¹¹⁵In, 107 for ⁷¹Ga and 122 for ⁶⁷Zn, in mb (Pyykkö, Mol. Phys. 116, 1328, 2018), the last good to 8%. The cores are frozen, so their polarisation is left out. The atoms described are any H, any hydroxyl's O, the nearest metal to any H on metal and, where electrons are trapped, the nearby metal or pair of metals whose spheres gain most s electrons in r²SCAN. Beside an H, those must also match the metals that hold the electrons in our DFT code. If that leaves no O or no metal, the most changed one is added, which is that within 4 Å whose 1s level the defect moves most, up or down. In, Ga and Zn count as bonded to O within 2.65, 2.35 and 2.5 Å, and to H within 2.45, 2.2 and 2.25, and H to O within 1.3.", "film's_making": "The film is modelled by 8 cubic, periodic and stoichiometric cells of 168 atoms, with no surface and no hydrogen of their own. A learned potential cooled each from a melt, at 10 K/ps from 1,900 to 700 K, in a swollen box that it then released, which left it less dense, with wider voids. r²SCAN relaxed the cells to zero pressure, though a cube keeps a shear stress of about 1 GPa, and aged them: it put a vacancy (neutral, and +2) or a proton at each O, or a hydride beside each metal atom, relaxed, undid that and relaxed again, and kept any form that was over 0.04 eV lower with no O–O or metal–metal bond. A wider search can still find lower ones. A sputtered or ALD film isn't made so, and its structure may differ.", "known_errors": "Against PySCF's r²SCAN with all electrons in 11 small molecules, the gradients at In, Ga and Zn were on average 10 to 12% too small with the usual potentials, and 2 to 4% with semicore ones, which free the next s and p shells. With either they were about 4% too small at O, and 3% too large at H. In four cells of amorphous InGaZnO₄, semicore potentials raised In's by 10%, Ga's by 9% and Zn's by 4%. No value here is corrected for that. In five defects' cells with the usual potentials, a cutoff of 600 eV or four k-points moved an element's in r²SCAN by under 1% on average. No larger cell was tried, and no second code has repeated a film.", "lab_check": "Against seven measured couplings of Zn, Ga and O in crystalline oxides and hydroxides, r²SCAN's median miss was 20%, which misses our bar of 15%, LAK's 20% and HSE06's 18%. r²SCAN's were 20 to 26% too small at three Ga, 43% at the one Zn, and up to 17% too large at three O. With semicore potentials, which we tried afterwards, its median miss was 18%. We found none at In or H, or in a film.", "series": "Quadrupole couplings: oxygen vacancies in amorphous InGaZnO₄ of low density (4.75 g/cm³)", "cell": {"name": "cell 3, site 92, from a later search", "atoms_with_no_defect": "In24 Ga24 Zn24 O96", "side_Å": 13.65, "film's_density_g/cm³": 4.75}, "charge": "+2", "metals_about_the_vacant_site_in_the_perfect_film": "In2Ga", "atoms_within_4_Å_of_the_defect_or_described_below,_by_their_numbers_in_this_cell,_xyz_in_Å": "the vacant site: 0.00 0.00 0.00; O 124: 1.17 0.70 1.19; Ga 32: 1.66 1.12 -0.56; In 23: -0.10 -0.53 2.25; O 157: -1.96 -1.03 1.39; O 84: 0.62 2.58 -1.07; O 166: 1.98 0.37 -2.19; In 5: -2.86 -1.16 -0.67; In 22: 0.58 -0.85 -3.03; O 123: -1.50 -1.34 -2.54; O 97: 0.09 -2.68 2.04; O 121: -3.11 0.70 -1.59; O 125: 3.41 1.44 0.06; O 77: -2.18 -3.15 -0.48; O 117: -0.42 0.92 -3.80; In 18: 2.73 2.11 1.96; Zn 63: -2.28 0.33 -3.23", "about_this_form": ["The perfect film here is a lower form of the cell, to which the search for this defect led.", "The film doesn't go back once this defect is undone, so its changes include a lasting rearrangement."], "nuclei": [{"nucleus": "¹⁷O of atom 124", "is": "the most changed O within 4 Å", "neighbours_(and_how_many_O_each_metal_has)": "Ga at 1.87 Å (4 O), In at 2.07 Å (5 O), In at 2.24 Å (6 O)", "from_the_defect_Å": 1.81, "in_the_perfect_film": "In at 2.06 Å (5 O), In at 2.09 Å (5 O), In at 2.13 Å (6 O)", "moved_from_there_Å": 1.69, "in_the_perfect_film_in_r²SCAN": {"C_Q_MHz": 4.29, "η": 0.66}, "C_Q_MHz": {"r²SCAN": 6.03, "LAK": 5.52, "HSE06": 6.29}, "η": {"r²SCAN": 0.35, "LAK": 0.3, "HSE06": 0.38}}, {"nucleus": "¹¹⁵In of atom 23", "is": "the most changed metal within 4 Å", "neighbours": "O at 2.07, 2.10, 2.17, 2.17 and 2.41 Å; nearest metal Zn at 3.06 Å", "from_the_defect_Å": 2.32, "in_the_perfect_film": "O at 2.09, 2.12, 2.13, 2.13 and 2.22 Å; nearest metal Ga at 3.04 Å", "moved_from_there_Å": 0.71, "in_the_perfect_film_in_r²SCAN": {"C_Q_MHz": 336, "η": 0.27}, "C_Q_MHz": {"r²SCAN": 259, "LAK": 254, "HSE06": 272}, "η": {"r²SCAN": 0.42, "LAK": 0.43, "HSE06": 0.44}}], "other_atoms_within_4_Å": {"columns": "the atom (and its neighbours), its distance from the defect in Å, C_Q in MHz in the perfect film in r²SCAN, the same here in r²SCAN, LAK and HSE06, and η here in r²SCAN", "rows": ["Ga 32 (4 O) 2.08 14.8 22.9 22.9 23.8 0.68", "O 157 (In3Zn) 2.61 -1.09 -3.16 -2.83 -3.42 0.53", "O 84 (Ga2Zn) 2.86 5.09 5.11 4.73 5.25 0.28", "O 166 (InGaZn) 2.98 4.85 5.75 5.44 5.87 0.32", "In 5 (6 O) 3.16 -212 -284 -280 -298 0.56", "In 22 (5 O) 3.20 -287 -255 -252 -270 0.85", "O 123 (In3Zn) 3.23 2.66 2.78 2.63 2.93 0.47", "O 97 (In2Ga) 3.37 4.71 4.60 4.22 4.81 0.68", "O 121 (In2Zn) 3.56 4.06 3.67 3.31 3.88 0.45", "O 125 (InGa2) 3.70 6.08 3.22 3.00 3.22 0.32", "O 77 (In2Ga) 3.86 4.98 3.85 3.51 4.05 0.56", "O 117 (In2Zn2) 3.93 2.02 2.09 2.02 2.20 0.80", "In 18 (6 O, was 5 O) 3.97 200 -247 -243 -261 0.99", "Zn 63 (4 O) 3.97 -23.3 -22.9 -23.0 -24.0 0.96"]}, "run_times": ["r²SCAN ground state, with core levels and field gradients, in VASP, 2 runs (167 to 168 atoms): 666 to 782 s each on 16 vCPUs (AMD EPYC).", "LAK ground state, with core levels and field gradients, in VASP (167 atoms): 1,172 s on 16 vCPUs (AMD EPYC).", "HSE06 ground state, with core levels and field gradients, in VASP (167 atoms): 2,130 s on 16 vCPUs (Intel Xeon)."]}